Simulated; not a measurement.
{"formula": "CsLaFeZr6Cl18", "space_group": "P-31c", "property": "relaxed structure and formation energy", "method": {"name": "r²SCAN+rVV10", "program": "dft"}, "notes": ["A learned potential took the relaxation's first steps, and DFT finished it. No distortion of lower symmetry was looked for, except any that an order of spins or orbitals brings, so the crystal may be unstable against one.", "The hull is built from a list of measured and predicted phases of these elements, in the same method. Most of those were relaxed by a learned potential and then loosely by DFT, which in a few left the potential's cell as it was.", "In our tests the cohesive energies of 22 transition metals missed by 0.4 eV per atom on average, and a compound carries its elements' errors in proportion.", "A label such as Cl1 counts that element's sites, in the structure's order.", "Our list of phases has no other structure of this formula, so none was compared.", "The gap of a halide in r²SCAN+rVV10 is typically 25 to 35% too narrow, by our tests."], "values": {"formation_energy_eV_per_atom": -2.176, "energy_above_hull_meV_per_atom": 0, "cohesive_energy_eV_per_atom": 4.75, "band_gap_eV": 1.86, "gap_is_direct": false, "least_direct_gap_eV": 1.88, "density_g_per_cm3": 3.45, "volume_Å3_per_atom": 27.0, "magnetic_order": "none", "dimensions_of_bonding": 3, "is_polar": false, "nearest_neighbours_Å": {"Fe–Zr": 2.41, "Zr–Cl": 2.55, "La–Cl": 2.8, "Cs–Cl": 3.8}, "neighbours": {"Cs": "12 Cl (6 at 3.80 and 6 at 3.99 Å)", "La": "6 Cl at 2.80 Å [LaCl₆ octahedron, angles 78 to 104°]", "Fe": "6 Zr at 2.41 Å [octahedron]", "Zr": "1 Fe at 2.41 Å and 5 Cl at 2.55 to 2.67 Å", "Cl1": "2 Zr at 2.57 and 2.58 Å (83° apart) and 1 Cs at 3.99 Å", "Cl2": "1 Zr at 2.67 Å, 1 La at 2.80 Å and 1 Cs at 3.80 Å", "Cl3": "2 Zr at 2.55 Å (83° apart)"}, "shortest_distances_of_other_pairs_Å": {"Zr–Zr": 3.4}, "lowest_mixture_of_other_formulas": [{"formula": "FeZr6Cl14", "space_group": "Cmce", "share_of_atoms": 0.454, "formation_energy_eV_per_atom": -2.013, "structure_is_from": "the Materials Project"}, {"formula": "ZrCl2", "space_group": "R3m", "share_of_atoms": 0.213, "formation_energy_eV_per_atom": -2.04, "structure_is_from": "the Materials Project"}, {"formula": "Cs2ZrCl6", "space_group": "Fm-3m", "share_of_atoms": 0.167, "formation_energy_eV_per_atom": -2.402, "structure_is_from": "the Materials Project"}, {"formula": "LaCl3", "space_group": "P6_3/m", "share_of_atoms": 0.148, "formation_energy_eV_per_atom": -2.871, "structure_is_from": "the Materials Project"}, {"formula": "ZrFe5", "space_group": "F-43m", "share_of_atoms": 0.018, "formation_energy_eV_per_atom": -0.112, "structure_is_by_analogy": true}], "energy_above_that_mixture_meV_per_atom": -1}, "measured": ["Measured at an unlisted temperature: a = 9.640 Å and c = 18.332 Å (Inorganic Chemistry 32, 1556, 1993; COD 4344283). The relaxed volume is 1.2% smaller. In the measured cell, the relaxed fractional coordinates put every atom within 0.05 Å of its measured place.", "Measured: volume 27.32 Å³/atom (diffraction)."], "structure": {"cell": {"a": 9.595, "c": 18.286}, "sites": [["Cs", "2c", "1/3", "2/3", 0.25], ["La", "2d", "2/3", "1/3", 0.25], ["Fe", "2b", 0, 0, 0], ["Zr", "12i", 0.0412, 0.2228, 0.5758], ["Cl", "12i", 0.0428, 0.2359, 0.3382], ["Cl", "12i", 0.0715, 0.4604, 0.6621], ["Cl", "12i", 0.1501, 0.4282, 0.0005]], "relaxed_in": "r²SCAN+rVV10", "before_relaxation": {"source": "a measured one from the Crystallography Open Database", "space_group": "P-31c", "cell": {"a": 9.64, "c": 18.332}, "sites": [["Cs", "2c", "1/3", "2/3", 0.25], ["La", "2d", "2/3", "1/3", 0.25], ["Fe", "2b", 0, 0, 0], ["Zr", "12i", 0.0412, 0.2206, 0.5752], ["Cl", "12i", 0.0425, 0.2345, 0.339], ["Cl", "12i", 0.0745, 0.4576, 0.6623], ["Cl", "12i", 0.1495, 0.4251, 0.0007]]}}, "notes_on_the_results": {"notes": ["Through its 6 Cl, La shares corners with 6 Zr. Through its 5 Cl, Zr shares corners with 1 La and 4 Zr (Zr–Cl–Zr 83°). That count leaves out Cs and Fe.", "The formation energy is relative to bcc Cs, double hcp La, ferromagnetic bcc Fe, ω-Zr (lower in r²SCAN+rVV10 than its usual form) and Cl₂ molecules.", "The relaxed crystal is itself among the listed phases, one from the Materials Project, and the Materials Project or the COD lists a sample in its space group.", "No lower state came from starting with parallel or opposed spins.", "The band gap is indirect, from M to Γ. The least direct gap lies at M."], "on_the_method": {"known_error": "On compounds with a large volume per atom in our tests, it missed measured formation enthalpies by 0.06 eV per atom and volumes by 1.7% on average. Its competing phases and elements may have used any of our builds. Put on one zero, their energies agreed within 0.13 meV per atom in nine of ten, but about one magnetic run in fifty ended in another state."}}, "run_times": {"relaxation_and_ground_state": ["The learned potential PET-OMat, first guess at the structure, which DFT may not use (54 atoms): 12 s on 4 vCPUs (AMD EPYC).", "r²SCAN+rVV10 single point, 9 runs: from 12 s (54 atoms, 2×2×2 k-mesh, light settings) to 2.5 min (108 atoms, 9 k-points, spin-polarised, light settings) on 16 vCPUs, summing to 9.2 min.", "r²SCAN+rVV10 relaxation (54 atoms, 12 k-points, 7 steps): 40 s on 16 vCPUs (AMD EPYC).", "r²SCAN+rVV10 single point with band energies, 2 runs (54 atoms, 12 k-points): 21 s (bands at 10 k-points) and 28 s (bands at 18 k-points) on 16 vCPUs (AMD EPYC).", "Together these used 2.9 vCPU-hours."]}}